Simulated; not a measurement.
{"what": "The passage of one Kr atom from the gas through monolayer h-BN with a four-atom hole (one N and its three neighbours) whose 6 rim atoms are replaced by O.", "series": ["Gases through monolayer h-BN with a four-atom hole (one N and its three neighbours) whose 6 rim atoms are replaced by O (the gas changes)", "Kr through openings in monolayer h-BN (the opening changes)"], "method": "Plane-wave PAW DFT in VASP 6.6.1, with Gaussian smearing of 0.01 eV, and a correction of the energy for the cell's dipole. Structures, and every value that names no other method, are from r²SCAN+rVV10 on Γ alone, at its own lattice constant. Structures, paths and vibrations are on quicker settings (450 eV, coarser grids and softer datasets), and the values under energies are single points at 500 eV. At each minimum and top the next lower total moment was tried too. So was the next higher, if the free guest and the empty sheet have that much, if moments were opposed, or if the gap for turning a spin was under 1.2 eV. Where a low-lying state had two or more unpaired electrons on separate atoms, one start with those opposed was tried as well. The values of HSE06+D3(BJ), rev-vdW-DF2, RPBE+D3(0) are single points at those structures, from r²SCAN+rVV10's lowest spin state and any of another total within 0.4 eV, and not their own minima or saddles. D3 is added by the library dftd3, with no three-body term. The periodic cell is neutral, with one guest, and the sheet free-standing, with no substrate or field. Spin is collinear, with no spin–orbit coupling. Energies are static, with no zero-point or thermal terms, except where they say so.", "search": "The learned potential PET-MAD-S 1.6 proposed the structures. It relaxed the gas from 36 random places and turns within the sheet, each at a fixed height and within 2.7 Å of the defect's middle, and from ten above it. From 1 of the lowest of those in which the gas and the sheet stayed whole, it pulled the gas out to both sides, which gave 1 whole way through. r²SCAN+rVV10 followed the lowest from end to end, by our own optimiser: each image was relaxed across the path, with a spring to its proposed place, and the saddles of any highest humps were then converged with no spring. A saddle's order was tested only in the gas's own vibrations. Minima were relaxed in r²SCAN+rVV10 with every atom free and the cell fixed. No way was tried on which the gas comes out in pieces or changes atoms with the sheet, and reactions weren't searched for, so a lower route or minimum may exist.", "lab_check": "This kind missed four of its five marks against measurements, in r²SCAN+rVV10, one of them only for want of two rates. The barriers out of bilayer silica's cage for Ar, Kr and Xe are 1% under, 11% over and 22% over those that we infer from release temperatures on Ru (Zhong et al., Adv. Funct. Mater. 29, 1806583), so their rise from Ar to Xe is 57% too steep. Ten wells on graphene are 19% deeper in all than values scaled from graphite's, and neon's twice as deep. Three wells' heights are within 4%. Of twelve measured limits on rates through perfect sheets, ten are met, and for two we have no rate. We found no measured barrier for a known vacancy, boundary or hole, so those are unchecked.", "known_errors": "The search can miss a lower path or minimum. Eight random cases were searched again, harder and from another seed: seven gave the same within 2 meV, and one a top 16% higher. In cells 1.8 times as large, three cases on graphene and h-BN had tops and wells within 7%. The other functionals are at the main one's lattice constant, so part of their spread is strain. In graphene and h-BN, RPBE gains about 0.8 eV for each Å by which the sheet's bonds lengthen in all, which can be most of a low barrier, and rev-vdW-DF2 a third of that. On the chalcogenides that turns the relaxations' noise into up to 0.01 eV, or all of helium's well. ", "definitions": "Energies count from the free, relaxed gas and the empty sheet, unless they say otherwise. The path runs from above the sheet to below it. A height is that of the gas's centre of mass over the sheet's middle plane, as that lies about the opening. A well is a minimum in which the gas is whole, and none of its atoms lies within 1.2 times their covalent radii's sum of one of the sheet's. A minimum that fails that test counts as bonded, but for a noble gas's. The energy that is simply called the well's is that of the lowest before the path's first hump, or where the faces are alike, of any deeper one after its last, whose mirror image would come first. One within the opening is any between the first and last humps, and can lie outside the sheet. The contacts are the shortest, and the tightest for the atoms' covalent radii, and needn't be whole shells. An element's widening is the mean move, away from the gas and within the sheet's plane, of its atom that is nearest to the gas and any up to 0.3 Å further.", "empty_sheet": {"cell": "B33O6N29", "lattice_constant_A": 2.498, "faces_are_alike": true, "widest_straight_channel_radius_to_the_nuclei_A": 2.55, "buckling_A": 0.01, "cell_moment_muB": 0, "gap_between_the_cells_levels_at_Γ_eV": {"r²SCAN+rVV10": 5.37, "HSE06+D3(BJ)": 5.85}, "about": "It was relaxed from the lowest form that an earlier search, in our DFT code, had found from starts near the plain cut. One whose atoms have hopped to other sites could be lower.", "largest_move_as_the_opening_relaxed_A": 0.1}, "free_gas": {"moment_muB": 0}, "energies": {"top_over_the_free_gas_eV": {"r²SCAN+rVV10": 2.01, "HSE06+D3(BJ)": 2.09, "rev-vdW-DF2": 2.02, "RPBE+D3(0)": 2.3}, "well_over_the_free_gas_eV": {"r²SCAN+rVV10": -0.155, "HSE06+D3(BJ)": -0.149, "rev-vdW-DF2": -0.139, "RPBE+D3(0)": -0.116}, "top_over_the_well_eV": {"r²SCAN+rVV10": 2.16, "HSE06+D3(BJ)": 2.24, "rev-vdW-DF2": 2.15, "RPBE+D3(0)": 2.42}}, "agreement": {"top_over_the_free_gas": "The 4 functionals span 0.29 eV (14% of r²SCAN+rVV10's value), and agree on the sign.", "well_over_the_free_gas": "The 4 functionals span 0.039 eV (25% of r²SCAN+rVV10's value), and agree on the sign."}, "the_gas's_vibrations_per_cm": {"about": "Harmonic, with the sheet held still, and negative where imaginary. Those under about 100 are within the noise.", "at_the_top": [182, 190], "along_the_path": -87}, "what_zero_point_energy_would_add_to_the_top_eV": 0.023, "rates": {"about": "Passages a second through one opening, from the gas at 1 bar, by harmonic transition-state theory with no tunnelling: the prefactor times exp(−top/kT). The prefactor has the ideal gas's free energy, and its vibrations and zero-point energy, free and at the top, with the sheet held still and soft or imaginary modes taken as at least 50 cm⁻¹. It counts one saddle, however many alike there are, and assumes that the opening is empty, so it's rough, by a factor of ten or more. A method whose rate would exceed that at which the gas arrives at the channel is left out.", "at_25_C": {"the_gas's_entropy_J_per_mol_K": 164, "log10_of_arrivals_per_s": 8.5, "log10_of_the_prefactor_per_s": 5.4, "log10_of_the_rate_per_s": {"r²SCAN+rVV10": -28.6, "HSE06+D3(BJ)": -30.0, "rev-vdW-DF2": -28.8, "RPBE+D3(0)": -33.5}, "spread_in_decades": 4.9}, "at_400_C": {"the_gas's_entropy_J_per_mol_K": 181, "log10_of_arrivals_per_s": 8.4, "log10_of_the_prefactor_per_s": 5.6, "log10_of_the_rate_per_s": {"r²SCAN+rVV10": -9.5, "HSE06+D3(BJ)": -10.1, "rev-vdW-DF2": -9.6, "RPBE+D3(0)": -11.6}, "spread_in_decades": 2.2}}, "well_before_the_top": {"height_A": 2.5, "from_the_axis_A": 0.02, "closest_contacts_A": ["Kr to O 3.57", "Kr to O 3.57", "Kr to O 3.58", "Kr to O 3.58", "Kr to O 3.59", "Kr to O 3.59"], "bader_charge_e": 0.0, "largest_move_of_a_sheet_atom_A": 0.03, "cell_moment_muB": 0, "gap_between_the_cells_levels_at_Γ_eV": {"r²SCAN+rVV10": 5.36, "HSE06+D3(BJ)": 5.84}}, "top_of_the_path": {"height_A": -0.07, "from_the_axis_A": 0.04, "closest_contacts_A": ["Kr to O 2.69", "Kr to O 2.69", "Kr to O 2.73", "Kr to O 2.73", "Kr to O 2.73", "Kr to O 2.73"], "bader_charge_e": 0.02, "widening_A": {"O": 0.1}, "largest_move_of_a_sheet_atom_A": 0.71, "cell_moment_muB": 0, "gap_between_the_cells_levels_at_Γ_eV": {"r²SCAN+rVV10": 5.35, "HSE06+D3(BJ)": 5.86}, "energy_of_deforming_the_sheet_alone_eV": 0.65}, "path": {"about": "In r²SCAN+rVV10 on the quicker settings, with the smearing's entropy. Here energies count from the first image, in which the gas is already near the sheet, at about -0.13 eV from the free gas. The images include the saddles that were climbed. The others are only roughly relaxed, on springs, and can lie a few per cent over those. Of two humps that mirror each other only one was climbed.", "images_height_A": [3.0, 2.47, 1.96, 1.54, 1.01, 0.5, -0.07, -0.5, -1.0, -1.51, -1.97, -2.47, -3.0], "images_eV": [0.0, -0.03, 0.05, 0.33, 0.94, 1.69, 2.11, 1.82, 1.01, 0.35, 0.05, -0.03, 0.0], "saddles": [{"height_A": -0.07, "eV": 2.11}]}, "structures": {"about": "Cartesian positions in Å, from r²SCAN+rVV10, of the guest and then of 24 of the sheet's atoms about its way.", "cell": [[14.99, 0.0, 0.0], [-7.495, 12.982, 0.0], [0.0, 0.0, 14.0]], "empty": ["B -2.44 2.88 0.00", "O -1.20 2.25 0.00", "N -2.49 4.33 0.00", "B 1.27 -3.55 0.00", "O 1.35 -2.17 0.00", "O 2.55 -0.08 0.00", "B 0.00 2.92 0.00", "O 1.20 2.25 0.00", "N 0.00 4.36 0.00", "B 2.53 -1.46 0.00", "N 3.77 -2.18 0.00", "B 3.71 0.67 0.00", "N 4.99 -0.01 0.00", "B 2.44 2.88 0.00", "N 3.69 2.13 0.00", "N 2.49 4.33 0.00", "N -3.77 -2.18 0.00", "B -3.71 0.67 0.00", "O -2.55 -0.08 0.00", "N -3.69 2.13 0.00", "B -1.27 -3.55 0.00", "N 0.00 -4.26 0.00", "B -2.53 -1.46 0.00", "O -1.35 -2.17 0.00"], "well_before_the_top": ["Kr 0.02 -0.01 2.48", "B -2.44 2.88 -0.01", "O -1.20 2.25 -0.02", "N -2.49 4.33 0.00", "B 1.27 -3.55 -0.02", "O 1.35 -2.17 -0.03", "O 2.55 -0.09 -0.03", "B 0.00 2.92 -0.01", "O 1.20 2.25 -0.02", "N 0.00 4.36 0.01", "B 2.53 -1.46 -0.02", "N 3.77 -2.18 0.00", "B 3.71 0.67 -0.02", "N 4.99 -0.01 0.00", "B 2.44 2.88 -0.02", "N 3.69 2.13 -0.02", "N 2.49 4.33 0.00", "N -3.77 -2.18 0.01", "B -3.71 0.67 -0.01", "O -2.55 -0.09 -0.02", "N -3.68 2.13 -0.01", "B -1.27 -3.55 -0.02", "N 0.00 -4.25 -0.02", "B -2.53 -1.46 -0.01", "O -1.35 -2.17 -0.02"], "top_of_the_path": ["Kr 0.00 0.04 -0.19", "B -2.45 2.90 0.29", "O -1.23 2.33 0.62", "N -2.50 4.34 0.19", "B 1.31 -3.57 -0.47", "O 1.46 -2.22 -0.70", "O 2.67 -0.10 -0.49", "B 0.00 2.97 0.52", "O 1.23 2.33 0.62", "N 0.00 4.38 0.29", "B 2.61 -1.48 -0.44", "N 3.80 -2.19 -0.11", "B 3.75 0.67 -0.10", "N 5.01 -0.01 0.06", "B 2.45 2.90 0.29", "N 3.68 2.12 0.09", "N 2.50 4.34 0.18", "N -3.80 -2.19 -0.11", "B -3.75 0.67 -0.09", "O -2.67 -0.10 -0.47", "N -3.68 2.12 0.09", "B -1.30 -3.57 -0.46", "N 0.00 -4.25 -0.44", "B -2.61 -1.48 -0.43", "O -1.46 -2.22 -0.68"]}, "run_times": ["r²SCAN+rVV10 relaxations of the perfect sheet's unit in VASP, at eight lattice constants (2 atoms): 412 s on 8 vCPUs (AMD EPYC).", "r²SCAN+rVV10 relaxation in VASP, with any trials of other spin states, 5 runs (68 to 69 atoms): 237 to 1,088 s each on 16 vCPUs (AMD EPYC, Intel Xeon).", "a search for resting places and paths, by the learned potential PET-MAD-S 1.6 (69 atoms): 352 s on 8 vCPUs (AMD EPYC).", "r²SCAN+rVV10 relaxation of one image across its path, in VASP, 13 runs (69 atoms): 212 to 326 s each on 16 vCPUs (AMD EPYC, Intel Xeon).", "r²SCAN+rVV10 search for a saddle in VASP, with the guest's vibrations and any trials of other spin states there (69 atoms): 1,112 s on 16 vCPUs (AMD EPYC).", "single points in VASP, with any trials of other spin states, by r²SCAN+rVV10, rev-vdW-DF2, RPBE+D3(0), 3 runs (68 to 69 atoms): 531 to 829 s each on 16 vCPUs (AMD EPYC, Intel Xeon).", "single points in VASP, with any trials of other spin states, by r²SCAN+rVV10, HSE06+D3(BJ), 3 runs (68 to 69 atoms): 242 to 384 s each on 32 vCPUs (AMD EPYC, Intel Xeon).", "single points in VASP, with any trials of other spin states, by r²SCAN+rVV10 (68 atoms): 276 s on 16 vCPUs (AMD EPYC).", "single points in VASP, with any trials of other spin states, by r²SCAN+rVV10, rev-vdW-DF2, RPBE+D3(0) (1 atoms): 174 s on 8 vCPUs (AMD EPYC).", "single points in VASP, with any trials of other spin states, by r²SCAN+rVV10, HSE06+D3(BJ) (1 atoms): 83 s on 8 vCPUs (AMD EPYC).", "single points in VASP, with any trials of other spin states, by r²SCAN+rVV10 (1 atoms): 73 s on 8 vCPUs (AMD EPYC)."]}